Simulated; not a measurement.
{"material": "amorphous SiO₂/largely crystalline HfO₂ with an oxide layer of 75% Ce and 25% Al", "family": "dipole layers between amorphous silica and largely crystalline hafnia", "design": {"dopant": "Al", "codopant": "Ce", "share": 75}, "added_cations_1e14_per_cm2": {"Al": 1.81, "Ce": 5.44}, "method": "Learned potentials made this structure. NEP89 quenched the two films, and PET-MAD relaxed them, and then, with every mass set to 25 u, melted the middle of the stack at 5000 K, held it at 3200 K for 4.5 ps, cooled it to 1400 K in 9 ps and then to 100 K, and relaxed it. r²SCAN at 500 eV (PAW, Γ point, dipole correction) then relaxed it for up to 12 steps, towards 0.12 eV/Å. Atoms tagged 0 stayed where the potentials put them, and those tagged 2 moved as one body. The undoped stacks' and crystalline oxides' values were calculated beforehand in the DFT code, with the same PAW files. A threshold shift is the vacuum step of a blank, which is the same stack with a layer of HfO₂, less this stack's.", "check_against_measurements": "This method missed its check: for six elements, differences between mean shifts were 0.32 V off, where 0.25 was allowed and predicting no change gives 0.44. That supports a large change's direction, and not its size. The other quantities are unchecked. Measured with Al alone, in other stacks: +40 mV for each 10¹⁴/cm² (Suarez-Segovia et al., IEEE Electron Device Letters), and +0.12 V for 0.56 nm of its oxide (Zheng et al., IEEE Transactions on Electron Devices, 2022). No measured shift was compared for Ce.", "limits": "There is no silicon channel, gate metal or fixed charge, and the layer was put at the interface by hand. The potentials have no explicit long-range electrostatics. PET-MAD's energies favour large dipoles more than r²SCAN's do, so it probably exaggerates differences between layers. The slab's free faces can set its gap. The melt's height is fixed by an assumed volume for each oxide, which the added thickness mostly repeats.", "note": "This is one small glass. Its step scatters from glass to glass by 0.6 to 1.2 V, depending on the layer, so only the mean of many is a prediction. A state's shares are as the DFT code divides it among the atoms, and another division would give other shares.", "zero_of_the_shifts": "The blank only adds HfO₂ to HfO₂, which should shift nothing, yet its vacuum step lies 0.26 ± 0.05 V from that of the stack with no layer, for an unknown cause. So the zero of these shifts is unsure by about that much, and those from the blank were mostly more negative than the measured ones.", "threshold_shift_of_all_cells_V": {"mean": -0.369, "standard_error": 0.062, "cells": 121, "mean_from_the_stack_with_no_layer": -0.102}, "r2SCAN": {"vacuum_step_hafnia_less_silica_eV": -0.723, "slab_gap_eV": 1.416, "highest_filled_state_shares": {"O": 0.94, "Si": 0.0, "Hf": 0.04, "Ce": 0.02, "Al": 0.0}, "lowest_empty_state_shares": {"O": 0.03, "Si": 0.0, "Hf": 0.0, "Ce": 0.97, "Al": 0.0}, "threshold_shift_V": -1.117, "largest_force_left_eV_per_angstrom": 0.096, "dopants": {"Al": {"effective_coordination_number": 4.85, "oxygen_bond_angstrom": 1.858, "share_of_its_oxygens_on_Si": 0.3, "share_of_its_oxygens_on_Hf": 0.5}, "Ce": {"effective_coordination_number": 5.03, "oxygen_bond_angstrom": 2.226, "share_of_its_oxygens_on_Si": 0.48, "share_of_its_oxygens_on_Hf": 0.55}}, "Si_O_Si_bridges": 40, "oxygens_on_one_Si": 16, "O_O_bonds": 0}, "structure_from_the_learned_potentials": {"cell_angstrom": [10.5, 10.5, 30.0], "elements": "O Si O Si O O Si Si O Si O Si O O O O Si O O O O Si Si O O O Si O O O O O Si O O O O Si O O O O Si O O Si Si Si O O O Si O O Si O O O O O O Si Si O O O O O Si Si Si Si O Hf O O Hf O O O Hf Hf O O O Hf O Hf O Hf O O Hf O O O O Hf O O O O O Hf Hf O O Hf Hf O O Hf Hf O Hf O O Hf O O O O O O O O Hf O Hf O Hf O O O O O O Hf O O O Hf Hf Hf O Ce O O O O Ce Ce Al O O Ce O O O O Ce O Ce O Al O O", "tags": "00111000011111000101011110011001010101110110101111110011011000000000001111222222211212111121222212111111212122222222212111122221112212121111211111111111111111111111111", "positions_angstrom": [[10.264, 2.8, 5.75], [2.263, 7.018, 7.294], [3.391, 4.97, 12.783], [8.064, 0.514, 13.76], [4.297, 5.989, 10.465], [3.798, 2.827, 8.539], [10.419, 5.594, 7.79], [8.931, 3.667, 6.258], [3.517, 6.931, 6.291], [7.521, 4.612, 15.811], [4.317, 8.664, 10.229], [3.517, 2.348, 10.061], [8.275, 4.162, 11.913], [5.859, 5.03, 12.38], [2.628, 7.058, 8.874], [5.298, 7.05, 8.115], [6.586, 6.3, 8.707], [8.797, 9.59, 13.512], [7.691, 7.498, 8.772], [7.95, 6.73, 12.208], [1.378, 5.684, 7.111], [1.912, 2.275, 16.862], [5.209, 0.525, 13.032], [8.998, 2.416, 10.142], [0.159, 0.485, 11.005], [4.754, 1.205, 6.598], [3.985, 2.627, 6.935], [3.841, 0.776, 10.052], [1.652, 0.928, 13.108], [5.816, 10.239, 8.568], [1.142, 0.468, 6.38], [4.033, 10.009, 13.544], [9.658, 3.0, 8.82], [4.704, 2.053, 13.303], [2.437, 2.69, 6.386], [10.49, 2.783, 12.262], [10.167, 6.987, 8.566], [7.264, 5.389, 11.67], [4.444, 3.377, 10.883], [5.722, 0.042, 11.495], [7.506, 3.908, 5.472], [9.906, 8.492, 10.54], [4.99, 10.139, 10.089], [3.308, 9.922, 7.69], [7.105, 6.124, 16.372], [5.055, 7.336, 6.528], [10.334, 9.989, 9.821], [9.114, 8.085, 9.089], [6.844, 5.568, 10.116], [8.191, 1.525, 12.481], [9.084, 9.706, 8.75], [4.462, 4.832, 11.576], [1.452, 8.335, 6.786], [1.031, 9.946, 8.786], [3.376, 7.321, 10.291], [2.041, 2.38, 10.746], [5.306, 8.948, 6.304], [2.377, 7.296, 11.543], [6.326, 4.009, 14.908], [5.923, 6.235, 5.662], [10.247, 4.506, 8.972], [1.723, 9.815, 7.365], [6.281, 4.722, 6.233], [6.855, 5.044, 7.723], [4.933, 3.802, 6.305], [8.547, 2.899, 7.641], [9.44, 5.187, 6.568], [0.447, 2.175, 8.235], [0.943, 2.064, 6.665], [4.836, 10.209, 7.262], [1.055, 1.634, 11.809], [8.952, 2.728, 11.748], [8.241, 8.94, 17.15], [2.187, 6.567, 13.455], [0.715, 6.356, 24.464], [0.71, 8.798, 24.526], [9.464, 2.41, 24.103], [2.46, 6.405, 22.506], [4.21, 6.355, 24.463], [2.462, 1.158, 22.522], [2.46, 7.651, 24.095], [0.812, 9.617, 18.537], [4.426, 5.28, 16.653], [9.461, 9.13, 22.713], [2.139, 8.07, 19.169], [5.963, 2.41, 24.104], [4.239, 10.474, 20.879], [5.932, 1.344, 20.378], [2.944, 7.714, 14.897], [2.556, 6.526, 20.39], [5.958, 6.409, 22.505], [4.226, 5.194, 20.839], [0.714, 4.992, 22.988], [2.461, 3.876, 22.706], [7.712, 8.798, 24.528], [0.712, 3.554, 24.522], [7.733, 0.021, 20.841], [9.461, 7.654, 24.096], [7.693, 2.511, 20.612], [9.798, 8.154, 19.163], [7.74, 7.826, 20.732], [0.429, 5.963, 16.675], [5.962, 10.345, 18.928], [9.364, 6.552, 20.37], [4.212, 10.244, 23.004], [9.405, 0.246, 18.736], [9.464, 6.406, 22.509], [4.182, 3.942, 19.082], [7.713, 10.246, 23.006], [5.963, 3.88, 22.709], [7.713, 1.112, 24.481], [2.462, 2.407, 24.104], [0.712, 10.244, 23.004], [9.465, 3.876, 22.704], [7.715, 4.992, 22.985], [0.715, 1.11, 24.48], [4.21, 8.796, 24.524], [9.553, 1.495, 20.417], [4.213, 1.11, 24.479], [5.888, 2.768, 18.864], [8.825, 5.681, 18.66], [6.403, 7.725, 18.666], [2.741, 5.418, 18.761], [5.963, 9.134, 22.716], [7.715, 3.555, 24.518], [5.962, 1.162, 22.522], [5.961, 7.652, 24.095], [1.053, 8.582, 13.432], [7.778, 9.245, 19.189], [0.792, 2.473, 20.583], [4.211, 4.992, 22.987], [2.461, 9.13, 22.713], [7.68, 5.218, 20.859], [9.463, 1.156, 22.523], [0.699, 5.771, 20.804], [7.71, 6.357, 24.459], [9.379, 2.86, 18.811], [2.39, 1.362, 20.388], [2.656, 2.722, 18.259], [4.072, 2.522, 20.535], [4.211, 3.553, 24.52], [7.627, 3.933, 19.112], [4.223, 9.179, 19.108], [6.069, 6.632, 20.418], [0.678, 3.235, 16.248], [2.557, 6.666, 16.853], [0.982, 0.909, 17.104], [6.494, 0.261, 13.983], [0.267, 6.044, 13.748], [5.864, 5.306, 18.828], [2.243, 9.96, 14.566], [9.263, 7.24, 16.957], [0.359, 4.821, 15.283], [9.029, 4.74, 15.223], [0.84, 8.632, 16.801], [9.34, 1.897, 16.912], [8.728, 1.213, 15.06], [7.684, 3.549, 17.054], [4.349, 7.748, 20.505], [4.317, 7.851, 17.457], [4.251, 3.685, 14.717], [0.72, 10.417, 20.724], [9.665, 7.826, 12.823], [3.028, 2.039, 15.706], [5.649, 6.506, 17.395], [2.208, 5.057, 15.02], [2.694, 0.008, 18.809]]}, "structure_after_r2SCAN": {"cell_angstrom": [10.5, 10.5, 30.0], "elements": "O Si O Si O O Si Si O Si O Si O O O O Si O O O O Si Si O O O Si O O O O O Si O O O O Si O O O O Si O O Si Si Si O O O Si O O Si O O O O O O Si Si O O O O O Si Si Si Si O Hf O O Hf O O O Hf Hf O O O Hf O Hf O Hf O O Hf O O O O Hf O O O O O Hf Hf O O Hf Hf O O Hf Hf O Hf O O Hf O O O O O O O O Hf O Hf O Hf O O O O O O Hf O O O Hf Hf Hf O Ce O O O O Ce Ce Al O O Ce O O O O Ce O Ce O Al O O", "tags": "00111000011111000101011110011001010101110110101111110011011000000000001111222222211212111121222212111111212122222222212111122221112212121111211111111111111111111111111", "positions_angstrom": [[10.264, 2.8, 5.75], [2.263, 7.018, 7.294], [3.431, 4.947, 12.637], [8.225, 0.457, 13.703], [4.39, 6.058, 10.416], [3.798, 2.827, 8.539], [10.419, 5.594, 7.79], [8.931, 3.667, 6.258], [3.517, 6.931, 6.291], [8.038, 4.32, 15.654], [4.322, 8.693, 10.216], [3.589, 2.357, 10.07], [8.355, 4.181, 11.903], [5.897, 5.038, 12.372], [2.628, 7.058, 8.874], [5.298, 7.05, 8.115], [6.586, 6.3, 8.707], [8.92, 9.556, 13.276], [7.691, 7.498, 8.772], [8.008, 6.728, 12.238], [1.378, 5.684, 7.111], [2.512, 2.131, 16.75], [5.42, 0.492, 12.969], [9.029, 2.41, 10.15], [0.228, 0.479, 11.018], [4.754, 1.205, 6.598], [3.985, 2.627, 6.935], [3.954, 0.802, 10.12], [1.737, 0.926, 13.14], [5.816, 10.239, 8.568], [1.142, 0.468, 6.38], [4.182, 10.068, 13.486], [9.658, 3.0, 8.82], [5.028, 2.054, 13.115], [2.437, 2.69, 6.386], [10.568, 2.779, 12.251], [10.167, 6.987, 8.566], [7.327, 5.393, 11.674], [4.56, 3.42, 10.793], [5.901, -0.053, 11.45], [7.506, 3.908, 5.472], [9.945, 8.468, 10.536], [5.063, 10.133, 10.09], [3.308, 9.922, 7.69], [7.698, 5.87, 16.156], [5.055, 7.336, 6.528], [10.36, 9.98, 9.849], [9.116, 8.091, 9.092], [6.902, 5.571, 10.12], [8.26, 1.552, 12.497], [9.081, 9.72, 8.803], [4.53, 4.863, 11.48], [1.452, 8.335, 6.786], [1.031, 9.946, 8.786], [3.405, 7.349, 10.263], [2.127, 2.378, 10.779], [5.306, 8.948, 6.304], [2.398, 7.306, 11.51], [6.915, 3.814, 14.631], [5.923, 6.235, 5.662], [10.247, 4.506, 8.972], [1.723, 9.815, 7.365], [6.281, 4.722, 6.233], [6.855, 5.044, 7.723], [4.933, 3.802, 6.305], [8.547, 2.899, 7.641], [9.44, 5.187, 6.568], [0.447, 2.175, 8.235], [0.943, 2.064, 6.665], [4.836, 10.209, 7.262], [1.138, 1.617, 11.834], [9.027, 2.738, 11.753], [8.771, 8.759, 16.942], [2.329, 6.541, 13.407], [1.25, 6.126, 24.271], [1.244, 8.568, 24.332], [9.999, 2.18, 23.91], [2.995, 6.175, 22.312], [4.745, 6.125, 24.269], [2.996, 0.928, 22.328], [2.995, 7.421, 23.901], [1.316, 9.419, 18.392], [5.002, 5.239, 16.236], [9.996, 8.9, 22.519], [2.64, 7.837, 18.965], [6.498, 2.18, 23.91], [4.762, 10.243, 20.678], [6.467, 1.108, 20.216], [3.266, 7.685, 14.701], [3.088, 6.294, 20.183], [6.493, 6.179, 22.311], [4.759, 4.973, 20.665], [1.249, 4.762, 22.794], [2.996, 3.646, 22.513], [8.247, 8.568, 24.334], [1.247, 3.324, 24.329], [8.286, -0.192, 20.633], [9.996, 7.424, 23.902], [8.224, 2.298, 20.44], [10.319, 7.948, 18.975], [8.259, 7.618, 20.537], [0.92, 5.777, 16.705], [6.491, 10.111, 18.755], [9.885, 6.333, 20.178], [4.746, 10.014, 22.81], [9.972, 0.073, 18.507], [9.999, 6.176, 22.315], [4.707, 3.697, 19.003], [8.248, 10.016, 22.812], [6.498, 3.65, 22.515], [8.248, 0.882, 24.287], [2.997, 2.178, 23.91], [1.246, 10.014, 22.811], [10.0, 3.646, 22.511], [8.25, 4.762, 22.792], [1.25, 0.881, 24.287], [4.745, 8.566, 24.33], [10.074, 1.283, 20.227], [4.748, 0.88, 24.286], [6.382, 2.544, 18.744], [9.303, 5.468, 18.488], [7.0, 7.472, 18.436], [3.373, 5.233, 18.528], [6.498, 8.904, 22.523], [8.25, 3.325, 24.325], [6.497, 0.932, 22.328], [6.496, 7.422, 23.901], [1.14, 8.532, 13.478], [8.306, 9.033, 18.985], [1.309, 2.244, 20.413], [4.746, 4.762, 22.794], [2.996, 8.9, 22.519], [8.187, 5.002, 20.667], [9.998, 0.927, 22.329], [1.233, 5.562, 20.578], [8.245, 6.127, 24.265], [9.887, 2.686, 18.626], [2.921, 1.149, 20.212], [3.158, 2.474, 18.219], [4.604, 2.293, 20.448], [4.746, 3.323, 24.326], [8.126, 3.722, 18.952], [4.74, 8.989, 18.921], [6.602, 6.418, 20.213], [1.283, 3.108, 16.21], [3.049, 6.577, 16.694], [1.61, 0.728, 16.77], [6.663, 0.177, 13.975], [0.423, 6.043, 13.903], [6.336, 5.091, 18.592], [2.422, 9.875, 14.561], [9.76, 7.046, 16.793], [0.838, 4.659, 15.305], [9.605, 4.184, 15.217], [1.369, 8.485, 16.617], [9.896, 1.84, 16.692], [9.02, 1.009, 14.995], [8.052, 3.28, 16.918], [4.884, 7.521, 20.274], [4.874, 7.688, 17.261], [4.759, 3.731, 14.524], [1.255, 10.189, 20.517], [9.797, 7.755, 12.788], [3.691, 2.115, 15.655], [6.201, 6.321, 17.164], [2.576, 5.045, 14.929], [3.204, -0.208, 18.608]]}, "run_times": ["melt and quench of 2 cells with the learned potential PET-MAD, 64 runs (167 atoms): 2,063 to 5,557 s each on 4 vCPUs (AMD EPYC, Intel Xeon).", "r²SCAN relaxation, 128 runs (167 atoms): 404 to 10,695 s each on 16 vCPUs (AMD EPYC, Intel Xeon).", "HSE06 single point, 3 runs (167 atoms): 471 to 1,102 s each on 16 vCPUs (AMD EPYC, Intel Xeon)."]}